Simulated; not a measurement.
{"formula": "KNaAg2Se2", "space_group": "P-3m1", "property": "effective masses", "method": {"name": "r²SCAN+rVV10 without spin–orbit coupling or phonons, as the bare bands' conductivity masses, averaged over each edge's carriers at 300 K", "program": "The DFT code and BoltzTraP2 26.3.1"}, "notes": ["A carrier's mass is the harmonic mean over directions.", "The distance to the next band is the least at one k-point, among the states within 0.1 eV of the edge.", "Spin–orbit coupling splits a degenerate valence top, and can make the holes' density-of-states mass lighter.", "The remaining notes are on the crystal's structure and ground state.", "r²SCAN+rVV10 puts Cu's and Ag's filled d levels too high, so such a compound's gap is typically 0.6 to 1.1 eV too narrow, and can close."], "caution": "Some of these results are doubtful; see the notes after them.", "structure": {"cell": {"a": 4.524, "c": 8.032}, "sites": [["K", "1a", 0, 0, 0], ["Na", "1b", 0, 0, 0.5], ["Ag", "2d", "1/3", "2/3", 0.2993], ["Se", "2d", "1/3", "2/3", 0.727]], "relaxed_in": "r²SCAN+rVV10", "starting_structure": "a calculated one from the Alexandria database"}, "values": {"electron_mass_mₑ": 0.098, "electron_masses_by_direction_mₑ": {"in the ab plane": 0.073, "along c": 0.31}, "electron_density_of_states_mass_mₑ": 0.11, "effective_density_of_conduction_states_at_300_K_per_cm3": 9e+17, "conduction_bottom_at": "Γ", "distance_to_the_next_conduction_band_eV": 0.88, "hole_mass_mₑ": 0.44, "hole_masses_by_direction_mₑ": {"in the ab plane": 0.3, "along c": 4.0}, "hole_density_of_states_mass_mₑ": 1.0, "effective_density_of_valence_states_at_300_K_per_cm3": 2.7e+19, "valence_top_at": "Γ", "distance_to_the_next_valence_band_eV": 0.0}, "ground_state": {"method": "r²SCAN+rVV10", "program": "dft", "energy_above_hull_meV_per_atom": 23, "magnetic_order": "none"}, "notes_on_the_results": {"notes": ["Two bands meet at the valence top, to within 5 meV.", "The gap of these bands, 0.49 eV, is well under HSE06's with spin–orbit coupling, 0.95, so a light band's mass is probably too light."], "on_the_method": {"known_error": "These bands' gap is far from HSE06's, which our tests don't cover, and a light band's mass can then be off by a factor of two or more."}}, "run_times": {"this_property": ["r²SCAN+rVV10 single point with band energies, 4 runs (6 atoms, 196 k-points): from 10 s (bands at 117 k-points) to 24 s (bands at 64 k-points) on 4 vCPUs (Intel Xeon), summing to 57 s.", "r²SCAN+rVV10 single point with band energies, 2 runs (6 atoms, 196 k-points, bands at 320 k-points): 6 to 15 s each on 16 vCPUs (Intel Xeon).", "BoltzTraP2, band interpolation and Boltzmann transport (6 atoms, 5 bands, 364 irreducible k-points): 23 s on 4 vCPUs (Intel Xeon).", "Together these used 11 vCPU-minutes."]}}